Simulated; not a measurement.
{"formula": "La3Ce2UN6", "space_group": "C2/m", "property": "relaxed structure and formation energy", "method": {"name": "r²SCAN", "program": "dft", "known_error": "On compounds of Pa to Cm in our tests, with or without rVV10, it missed over 50 measured formation enthalpies by 0.07 to 0.08 eV per atom and 147 volumes by 2.2% on average. Its competing phases and elements may have used any of our builds. Put on one zero, their energies agreed within 0.13 meV per atom in nine of ten, but about one magnetic run in fifty ended in another state."}, "notes": ["A learned potential took the relaxation's first steps, and DFT finished it. No distortion of lower symmetry was looked for, except any that an order of spins or orbitals brings, so the crystal may be unstable against one.", "The values with spin–orbit coupling rest on a further run, with no atom moved and the spins started along c. All the others leave it out. With Pa to Cm we haven't tested the coupling's effect on the formation energy against measurement, and it can differ much between functionals and between programs.", "The hull is built from a list of measured and predicted phases of these elements, in the same method. Most of those were relaxed by a learned potential and then loosely by DFT, which in a few left the potential's cell as it was.", "In our tests the cohesive energies of Th to Cm missed by up to 1 eV per atom.", "The states at the Fermi level are averaged over about 0.1 eV.", "A label such as La1 counts that element's sites, in the structure's order.", "The formation energy is relative to double hcp La, fcc Ce, α-U and N₂ molecules.", "Our list of phases has no other structure of this formula, so none was compared.", "r²SCAN leaves the 4f electron of trivalent Ce at the Fermi level, which can make an insulator a metal. A partly filled 4f shell has several states in r²SCAN, and a calculation can end in one that is up to 0.1 eV per atom above the lowest.", "A partly filled 5f shell has several states in r²SCAN, and a calculation can end in one that is up to 0.1 eV per atom above the lowest, with another gap and another ranking of the magnetic orders. In our tests, r²SCAN's volumes for metals with moments on uranium ran from 4% too small to 7% too large. In our tests against measurement, r²SCAN bound U₂N₃ too strongly, by 0.12 to 0.15 eV per atom, though it had UN's formation energy right.", "The moments on uranium are the spins alone, without the orbital moment, which opposes the spin and is usually as large or larger. The real moments on uranium, and their order, may be quite different, and in many such metals they vanish.", "Uranium has no stable isotope, so this crystal is radioactive.", "DFT can miss strong correlation in the 5f bands of uranium, so the real states at the Fermi level may be quite different.", "r²SCAN can give a metal moments that are too large, or that the real one lacks, and can choose the wrong order.", "The moment on Ce is the spin alone, without the orbital moment, which opposes the spin and is usually larger."], "values": {"formation_energy_eV_per_atom": -1.644, "energy_above_hull_meV_per_atom": 0, "cohesive_energy_eV_per_atom": 6.14, "band_gap_eV": 0.0, "states_at_fermi_level_per_eV_per_atom": 0.38, "unenhanced_sommerfeld_coefficient_mJ_per_K2_per_mol_of_atoms": 0.9, "density_g_per_cm3": 8.35, "volume_Å3_per_atom": 16.89, "magnetic_order": "antiferromagnetic", "kind_of_order_is_decided_in_this_method": true, "net_moment_μB_per_formula_unit": 0.0, "formation_energy_with_spin_orbit_eV_per_atom": -1.659, "band_gap_with_spin_orbit_eV": 0.0, "states_at_fermi_level_with_spin_orbit_per_eV_per_atom": 0.4, "dimensions_of_bonding": 3, "is_polar": false, "nearest_neighbours_Å": {"U–N": 2.3, "Ce–N": 2.52, "La–N": 2.63}, "neighbours": {"La1": "6 N (4 at 2.63 and 2 at 2.80 Å), 6 La (2 at 3.59 and 4 at 3.63 Å), 4 Ce at 3.63 Å and 2 U at 3.64 Å [LaN₆ octahedron, angles 78 to 102°]", "La2": "6 N (2 at 2.63, 2 at 2.64 and 2 at 2.82 Å), 6 La at 3.59 to 3.67 Å, 4 Ce (2 at 3.63 and 2 at 3.64 Å) and 2 U at 3.65 Å [LaN₆ octahedron, angles 79 to 98°]", "Ce": "6 N (2 at 2.52, 2 at 2.53 and 2 at 2.54 Å), 3 Ce (1 at 3.61 and 2 at 3.62 Å), 3 U at 3.62 Å and 6 La (4 at 3.63 and 2 at 3.64 Å) [CeN₆ octahedron, angles 78 to 97°]", "U": "6 N (4 at 2.30 and 2 at 2.33 Å), 6 Ce at 3.62 Å and 6 La (2 at 3.64 and 4 at 3.65 Å) [UN₆ octahedron]", "N1": "1 U at 2.33 Å, 2 Ce at 2.54 Å and 3 La (2 at 2.63 and 1 at 2.80 Å)", "N2": "1 U at 2.30 Å, 2 Ce at 2.52 and 2.53 Å and 3 La (1 at 2.63, 1 at 2.64 and 1 at 2.82 Å)"}, "lowest_mixture_of_other_formulas": [{"formula": "La5UN6", "space_group": "C2/m", "share_of_atoms": 0.6, "formation_energy_eV_per_atom": -1.599, "structure_is_from": "OQMD"}, {"formula": "Ce5UN6", "space_group": "C2/m", "share_of_atoms": 0.4, "formation_energy_eV_per_atom": -1.694, "structure_is_from": "Alexandria"}], "energy_above_that_mixture_meV_per_atom": -7}, "structure": {"cell": {"a": 6.272, "b": 10.858, "c": 6.307, "beta": 109.26}, "sites": [["La", "2a", 0, 0, 0], ["La", "4g", 0, 0.3311, 0], ["Ce", "4h", 0, 0.1664, 0.5], ["U", "2d", 0, 0.5, 0.5], ["N", "4i", 0.2662, 0, 0.7213], ["N", "8j", 0.2245, 0.3473, 0.714]], "relaxed_in": "r²SCAN", "before_relaxation": {"source": "a calculated one from the Alexandria database", "space_group": "C2/m", "cell": {"a": 6.239, "b": 10.792, "c": 6.3, "beta": 109.22}, "sites": [["La", "2a", 0, 0, 0], ["La", "4g", 0, 0.3318, 0], ["Ce", "4h", 0, 0.1662, 0.5], ["U", "2d", 0, 0.5, 0.5], ["N", "4i", 0.2625, 0, 0.714], ["N", "8j", 0.2235, 0.3462, 0.7089]]}}, "notes_on_the_results": {"notes": ["Through its 6 N, each La shares edges with 6 La, 4 Ce and 2 U, and corners with 4 Ce and 2 U. Through its 6 N, Ce shares edges with 6 La, 3 Ce and 3 U, and corners with 6 La. Through its 6 N, U shares edges with 6 La and 6 Ce, and corners with 6 La.", "The relaxed crystal is itself among the listed phases, one from Alexandria."]}, "run_times": {"relaxation_and_ground_state": ["The learned potential PET-OMat, first guess at the structure, which DFT may not use (12 atoms): 8 s on 4 vCPUs (AMD EPYC).", "r²SCAN single point, 2 runs (12 atoms): 20 s (180 k-points, light settings) and 34 s (60 k-points, spin-polarised) on 4 vCPUs (Intel Xeon).", "r²SCAN single point, 20 runs (spin-polarised): from 10 s (12 atoms, 192 k-points, light settings) to 77 s (24 atoms, 256 k-points) on 16 vCPUs, summing to 12 min.", "r²SCAN relaxation, 4 runs (spin-polarised): from 7.1 min (12 atoms, 8×8×8 k-mesh, 5 steps) to 9.1 min (24 atoms, 108 k-points, 6 steps) on 16 vCPUs (Intel Xeon), summing to 31 min.", "r²SCAN single point with band energies (24 atoms, 256 k-points, bands at 346 k-points, spin-polarised): 4.2 min on 16 vCPUs (Intel Xeon).", "r²SCAN single point with density of states (24 atoms, 60 k-points, 480-point k-mesh for the density of states, spin-polarised): 2.1 min on 16 vCPUs (Intel Xeon).", "r²SCAN+SOC single point with density of states (24 atoms, 60 k-points, 480-point k-mesh for the density of states): 9.2 min on 16 vCPUs (Intel Xeon).", "Together these used 16 vCPU-hours."]}}